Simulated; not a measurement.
{"formula": "C24H20BNa", "space_group": "I-42m", "property": "Pockels effect", "method": {"name": "r²SCAN perturbation theory for χ⁽²⁾, the Raman tensors and the Born charges, and r²SCAN+rVV10 finite displacements for the vibrations at Γ, in a clamped cell at 0 K and at low optical frequency", "program": "The DFT code, with our own scripts for combining those by Veithen, Gonze and Ghosez's formula", "known_error": "In our tests on ten bulk crystals with gaps over 1.5 eV in r²SCAN, a main entry was typically 16% from the measured one and 0.6 to 1.3 times it, but three or four times off against films of AlN and GaN, and other entries were rougher."}, "notes": ["r is in Voigt's notation, with x, y and z along a, b and c. Symmetry gives the entries that aren't listed, and all change sign in the inverted crystal.", "Each largest value is over all polarisations of the light and directions of the field. The field's sense, which isn't given, is the one that makes r positive, and its parts' signs follow that.", "A field E changes the refractive index n by −n³rE/2.", "The groups that contain hydrogen are held in one orientation here. In a real crystal such groups often turn or are disordered, which can average their share of the effect away.", "A direction in square brackets is a lattice vector's.", "The remaining notes are on the crystal's structure and ground state.", "The gap in r²SCAN+rVV10 is typically 20 to 30% too narrow, by our tests."], "structure": {"cell": {"a": 11.332, "c": 7.126}, "sites": [["Na", "2a", 0, 0, 0], ["B", "2b", 0, 0, 0.5], ["C", "8i", 0.0804, 0.0804, 0.3584], ["C", "8i", 0.2149, 0.2149, 0.0976], ["C", "16j", 0.0402, 0.1891, 0.2876], ["C", "16j", 0.1063, 0.2557, 0.1613], ["H", "8i", 0.2337, 0.2337, 0.499], ["H", "16j", 0.0445, 0.2231, 0.6661], ["H", "16j", 0.0732, 0.3401, 0.1123]], "relaxed_in": "r²SCAN+rVV10", "starting_structure": "a measured one from the Crystallography Open Database"}, "values": {"largest_r_pm_per_V": 0.17, "largest_n3r_pm_per_V": 0.82, "largest_n3r_over_the_permittivity_along_the_field_pm_per_V": 0.27, "of_the_largest_r": {"light_polarised": "along [110]", "field": "along c", "electrons_part_pm_per_V": -0.12, "ions_part_pm_per_V": 0.29, "clamped_permittivity_along_the_field": 3.1, "vibrations_that_give_most": [{"frequency_cm-1": 79, "part_pm_per_V": 0.72, "kinetic_energy": "84% on C and 12% on H"}, {"frequency_cm-1": 615, "part_pm_per_V": -0.14, "kinetic_energy": "74% on C, 14% on H and 12% on B"}, {"frequency_cm-1": 249, "part_pm_per_V": -0.14, "kinetic_energy": "83% on C and 15% on H"}]}, "r_pm_per_V": {"r63": 0.17, "r41": 0.03}, "electrons_parts_pm_per_V": {"r63": -0.12, "r41": -0.14}, "ions_parts_pm_per_V": {"r63": 0.29, "r41": 0.17}, "refractive_indices_for_light_polarised": {"across c": 1.693, "along c": 1.627}}, "ground_state": {"method": "r²SCAN+rVV10", "program": "dft", "energy_above_hull_meV_per_atom": 142, "magnetic_order": "none"}, "notes_on_the_results": {"notes": ["The electrons' response keeps r²SCAN's own gap, which is about 4.1 eV on its k-mesh, though a mesh can miss the band edges. The cell is clamped, as above its acoustic resonances, so the part that a piezoelectric strain adds is left out.", "An assumed error of 0.06 eV/Å² in the force constants could change the largest r by about 0.37 pm/V.", "The product n³r is largest for about the same light and field as r.", "The ratio of n³r to the clamped permittivity along the field is largest for about the same light and field as r.", "The remaining notes are on the crystal's structure and ground state.", "Its volume ends 7% smaller than in the measured structure from which it began. The calculation leaves out thermal and zero-point expansion."]}, "run_times": {"this_property": ["r²SCAN DFPT Raman tensors and χ⁽²⁾ with their ground state (46 atoms, 3×3×3 k-mesh, further k-points of its own for the field's response): 54 s on 16 vCPUs (AMD EPYC).", "r²SCAN+rVV10 finite-difference Γ-point phonons with their ground state (46 atoms, 24 k-points): 3.0 min on 16 vCPUs (AMD EPYC).", "r²SCAN DFPT permittivity and Born charges with their ground state (46 atoms, 24 k-points, further k-points of its own for the field's response): 15 s on 16 vCPUs (AMD EPYC).", "Together these used 66 vCPU-minutes."]}}